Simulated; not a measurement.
{"formula": "LaMgNi2P2", "space_group": "P-3m1", "property": "relaxed structure and formation energy", "method": {"name": "r²SCAN", "program": "dft", "known_error": "On compounds other than oxides and halides in our tests, it missed measured formation enthalpies by 0.06 eV per atom and volumes by 1.6% on average. Its competing phases and elements may have used any of our builds. Put on one zero, their energies agreed within 0.13 meV per atom in nine of ten, but about one magnetic run in fifty ended in another state."}, "notes": ["A learned potential took the relaxation's first steps, and DFT finished it. No distortion of lower symmetry was looked for, except any that an order of spins or orbitals brings, so the crystal may be unstable against one.", "The hull is built from a list of measured and predicted phases of these elements, in the same method. Most of those were relaxed by a learned potential and then loosely by DFT, which in a few left the potential's cell as it was.", "In our tests the cohesive energies of 22 transition metals missed by 0.4 eV per atom on average, and a compound carries its elements' errors in proportion.", "The states at the Fermi level are averaged over about 0.1 eV.", "Our list of phases has no other structure of this formula, so none was compared."], "values": {"formation_energy_eV_per_atom": -0.958, "energy_above_hull_meV_per_atom": 35, "cohesive_energy_eV_per_atom": 4.58, "band_gap_eV": 0.0, "states_at_fermi_level_per_eV_per_atom": 0.48, "unenhanced_sommerfeld_coefficient_mJ_per_K2_per_mol_of_atoms": 1.14, "density_g_per_cm3": 5.93, "volume_Å3_per_atom": 16.0, "magnetic_order": "none", "dimensions_of_bonding": 3, "is_polar": false, "nearest_neighbours_Å": {"Ni–P": 2.31, "Mg–Ni": 2.59, "La–P": 3.05}, "neighbours": {"La": "6 P at 3.05 Å, 6 Ni at 3.25 Å, 2 Mg at 3.51 Å and 6 La at 3.98 Å [LaP₆ octahedron, angles 81 to 99°]", "Mg": "6 Ni at 2.59 Å and 6 P at 2.74 Å [MgP₆ octahedron]", "Ni": "4 P (3 at 2.31 and 1 at 2.71 Å), 3 Mg at 2.59 Å and 3 La at 3.25 Å", "P": "4 Ni (3 at 2.31 and 1 at 2.71 Å), 3 Mg at 2.74 Å and 3 La at 3.05 Å"}, "shortest_distances_of_other_pairs_Å": {"Ni–Ni": 3.33, "Mg–Mg": 3.98}, "lowest_mixture_of_other_formulas": [{"formula": "LaNi5P3", "space_group": "Cmcm", "share_of_atoms": 0.326, "formation_energy_eV_per_atom": -0.864, "structure_is_from": "the Materials Project"}, {"formula": "Mg2Ni3P", "space_group": "R-3m", "share_of_atoms": 0.304, "formation_energy_eV_per_atom": -0.482, "structure_is_from": "the Materials Project"}, {"formula": "LaP", "space_group": "Fm-3m", "share_of_atoms": 0.261, "formation_energy_eV_per_atom": -1.823, "structure_is_from": "the Materials Project"}, {"formula": "Mg3P2", "space_group": "Ia-3", "share_of_atoms": 0.109, "formation_energy_eV_per_atom": -0.824, "structure_is_from": "the Materials Project"}], "energy_above_that_mixture_meV_per_atom": 35}, "structure": {"cell": {"a": 3.976, "c": 7.01}, "sites": [["La", "1a", 0, 0, 0], ["Mg", "1b", 0, 0, 0.5], ["Ni", "2d", "1/3", "2/3", 0.3276], ["P", "2d", "1/3", "2/3", 0.7138]], "relaxed_in": "r²SCAN", "before_relaxation": {"source": "a calculated one from the Alexandria database", "space_group": "P-3m1", "cell": {"a": 4.003, "c": 6.98}, "sites": [["La", "1a", 0, 0, 0], ["Mg", "1b", 0, 0, 0.5], ["Ni", "2d", "1/3", "2/3", 0.3266], ["P", "2d", "1/3", "2/3", 0.7162]]}}, "notes_on_the_results": {"notes": ["Through its 6 P, La shares faces with 2 Mg, edges with 6 La and 6 Ni, and corners with 12 Mg and 12 Ni. Through its 6 P, Mg shares faces with 2 La and 6 Ni, edges with 6 Mg, and corners with 12 La and 6 Ni. Through its 4 P, Ni shares faces with 3 Mg, edges with 3 La and 3 Ni, and corners with 6 La, 3 Mg and 6 Ni (Ni–P–Ni 118°).", "The formation energy is relative to double hcp La, hcp Mg, ferromagnetic fcc Ni and black P (measured enthalpies usually start from red P or else from white P, which lies higher).", "No lower state came from starting with parallel or opposed spins."]}, "run_times": {"relaxation_and_ground_state": ["The learned potential PET-OMat, first guess at the structure, which DFT may not use (6 atoms): 9 s on 4 vCPUs (AMD EPYC).", "r²SCAN single point, 11 runs: from 6 s (6 atoms, 375 k-points, spin-polarised, light settings) to 14 s (12 atoms, 225 k-points, spin-polarised, light settings) on 4 vCPUs (AMD EPYC), summing to 1.9 min.", "r²SCAN single point, 2 runs (12 atoms, 250 k-points, spin-polarised, light settings): 8 to 9 s each on 16 vCPUs (AMD EPYC).", "r²SCAN relaxation (6 atoms, 450 k-points, 5 steps): 11 s on 4 vCPUs (AMD EPYC).", "r²SCAN single point with band energies (6 atoms, 576 k-points, bands at 320 k-points): 23 s on 4 vCPUs (Intel Xeon).", "Together these used 15 vCPU-minutes."]}}